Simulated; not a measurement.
{"formula": "DyAg2In", "space_group": "Fm-3m", "property": "Bader charges", "method": {"name": "r²SCAN, with Bader's analysis of the density", "program": "our DFT code", "known_error": "In our tests on ten compounds of lanthanides with 4f in the core, our DFT code's charge on the lanthanide was 0.03 to 0.08 e higher than VASP's, and no other element's differed by more."}, "notes": ["A Bader charge is not an oxidation state: in a salt it's usually smaller, and in an alloy it also counts how the atoms share the space.", "Our own script averages the atoms' charges, and gives any maximum of the density on a bond between two like atoms of a non-metal or metalloid to those atoms.", "Electrons between the atoms, as in an electride, count as an atom's unless the density has a maximum there.", "The remaining notes are on the crystal's structure and ground state.", "Dy is calculated as trivalent, with its 4f electrons held in the core, so their moment and levels are left out. Its PAW file is pslibrary's, regenerated with an added f projector that was set by agreement with VASP."], "structure": {"cell": {"a": 6.93}, "sites": [["Dy", "4a", 0, 0, 0], ["Ag", "8c", 0.25, 0.25, 0.25], ["In", "4b", 0.5, 0.5, 0.5]], "relaxed_in": "r²SCAN", "starting_structure": "a measured one from the Crystallography Open Database"}, "values": {"mean_charges_e": {"Dy": 1.55, "Ag": -0.73, "In": -0.09}, "mean_basin_volumes_Å3": {"Dy": 16.7, "Ag": 22.1, "In": 22.2}}, "ground_state": {"method": "r²SCAN", "program": "our DFT code", "energy_above_hull_meV_per_atom": 0, "magnetic_order_without_4f_moments": "none"}, "run_times": {"this_property": ["Our DFT code, r²SCAN single point with Bader charges (4 atoms, 14×14×14 k-mesh): 10 s on 4 vCPUs (AMD EPYC)."]}}